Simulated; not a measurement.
{"property": "capture of carriers at a defect's level", "host": "β-Ga₂O₃", "formula": "Ga2O3", "space_group": "C2/m", "defect": "Ca on a site of Ga next to Zn on a site of Ga", "symbol": "Ca_Ga–Zn_Ga", "level": "(-1/-2)", "lies_on": "site 1 of Ga's 2 kinds (4 O at a mean 1.84 Å in the crystal) and site 2 of Ga's 2 kinds (6 O at a mean 2.00 Å in the crystal)", "method": "Every value is calculated by DFT, and not measured, in our plane-wave PAW DFT code. Each is under its method's name: the screened hybrid HSE06; DD-r²SCAN, which is r²SCAN with a share of 1/ε∞ = 0.265 of unscreened exact exchange; the middle-range hybrid HISS; or plain r²SCAN, whose gap is too narrow. The cell has 170 sites, on r²SCAN's lattice, with one mean-value k-point and smooth cutoffs centred on 510 eV (HSE06 and HISS) and 540 eV (DD-r²SCAN and r²SCAN). Each charge's start came from a search of many sites, shapes and spins in r²SCAN and HSE06, on an earlier build. HSE06 relaxed those starts. To find two states that a downhill path joins, one charge's structure is then given the other charge and relaxed. Each method relaxed both states at those spins, and followed each along the line through the minima, with closed shells kept unpolarised. Lower electronic states were searched for at both minima's structures, and not at the other points. The points take a looser SCF tolerance than the default, which moved a test's energy by under 0.2 meV. Where the carrier leaves its orbital on the defect, the difference of the two curves is extended as a straight line. Levels have Kumagai and Oba's correction (Phys. Rev. B 89, 195205), and count from that method's own band edges. The ions beyond the cell are added, as a second vibration that a point charge displaces, to the relaxation energies, Huang–Rhys factors, light, barriers and cross-sections. Cross-sections follow Alkauskas, Yan and Van de Walle (Phys. Rev. B 90, 075202), on each method's anharmonic curves. All take HSE06's electron–phonon coupling with the bands within 26 meV of the edge, uncorrected for the cell's charge, and a point charge's Sommerfeld factor at HSE06's harmonic mean mass. That analysis is by our own code. There is no spin–orbit coupling, dispersion term, vibrational entropy or narrowing of the gap by vibrations.", "lab_check": {"result": "This kind missed most of the marks that were set before it was compared with measurements. Only its levels passed. The figures are HSE06's, mostly for Si, Ge and GaN, and no gate oxide or silicon nitride was checked.", "levels": "Passed in HSE06 and DD-r²SCAN, and missed in the other two. 55 of 57 were found, and missed by 0.13 eV on average (10% of the gap), and by up to 0.67. DD-r²SCAN's missed by 0.13, HISS's by 0.18 and r²SCAN's by 0.28. Differences within a host missed by 0.14 eV, which is 90% of their mean size, though those over 0.2 eV had the right sign in 93% of pairs. The only three in oxides (Ga₂O₃ and ZnO) were all about 0.4 eV too shallow (34 to 71% of their depth). HSE06's gaps of GaN and AlN are 8% too narrow, and the other hybrids' 5 to 16% too wide. Oxides' gaps may be further off.", "relaxation_energies": "Missed. 20 were too large by 0.17 eV on average (53% of the measured mean), as an offset and not a factor, and the other hybrids' were larger still. In GaN about 0.07 eV of that comes from how the measured ones are defined. Changes within a host were good to 28%, and those over 0.1 eV had the right sign in 96% of pairs. Ten phonon energies were 37% too low, largely as they leave out the ions beyond the cell.", "light": "Missed. All 16 energies were too low, by 0.45 eV on average (17%; DD-r²SCAN's missed by 12% and HISS's by 11%) and by up to 1.3 in ZnO, though changes over 0.2 eV within a host all had the right sign. Ten widths in GaN were within 11% on average, but their order was unreliable.", "cross_sections": "Missed badly. 30 of 44 got a value. The 16 that release under three times their relaxation energy were off by a median factor of 10, and by up to 10⁵. The other 14 were off by a median factor of about 6,000, and by up to 10¹⁰ or more, nearly all too low, as were all 7 at attractive centres.", "barriers": "Missed. The cross-sections' own had a value for only 11, which missed by 0.02 eV on average, or as much as their size. Of the 16 classical barriers on the curves, 8 were under 0.1 eV, and the rest were 0.12 to 2.3 eV. So a high barrier or a small cross-section here doesn't show that the real capture is slow."}, "known_error": "A random sample, of 69 levels of 25 defects, was repeated in HSE06 in a cell about twice as large, at one k-point. In gaps over 2 eV the levels moved by 0.3% of the gap on average, the relaxation energies by 1.5% of their mean and the barriers by 5% of theirs. In narrower gaps those were 1.3%, 7% and 27%, the last mostly in a few cases. Cross-sections typically moved under twofold, but at worst by over 10⁵ (in Ge). By the later, fuller set of those repeats, about one in nine distances between the minima, and one in seven Huang–Rhys factors, moved by 10% or more. Searching 26 crossings in all coordinates changed their barriers by about 20% of their mean, and lowered 5 by over 0.1 eV. In a small cell, VASP's HSE06 repeated 172 sums of the two relaxation energies to 0.3% of their mean in the wider gaps, and to 0.5% in the narrower. In one more it ended in another electronic state, and was 55% higher. A barrier that rests on an extended curve is rough. Searching 61 defects again, with three times the random moves, found a lower state at 7 of their 183 stable charges (4%).", "definitions": "Q is the mass-weighted distance along the straight line from the higher charge's minimum (x = 0) to the lower's (x = 1). A charge's relaxation energy is its energy at the other's structure above its own minimum. Its phonon energy is from the cell's curvature along Q about that minimum, and its Huang–Rhys factor counts the phonons in its relaxation. A barrier on the curves is the least classical energy at which the two states meet, with the carrier at its band's edge. Tunnelling or a crossing off the line can make a real activation energy far lower, and a repulsive centre's field adds to it. Marcus's is (released − λ)²/4λ, for the mean relaxation energy λ, where the two are within twofold. A capture is inverted if it releases more than the final charge's relaxation energy. Light's energies are vertical ones, between the level and that band's edge. They're given where they lie in the gap and both charges keep the carrier on the defect, and don't show that it glows. A width is at half height, for a Gaussian. It takes one vibration along the line for all those in the cell, and so is narrower than they would give wherever soft and stiff ones both take part. A cross-section is for direct capture by many phonons alone, into one final structure, and is the coefficient over √(3kT/m), with the density-of-states mass. It leaves out capture through excited or hydrogen-like states, other vibrations, Auger capture and light, so a real one can be far larger. The carrier is taken to be in its band, though many oxides trap holes by themselves. A host's atom between the sites, with an empty site beside it, has sometimes just swung aside by about 1 Å, with its bonds whole. A small v is a vacancy.", "notes_with_values_in_HSE06_unless_they_name_another_method": ["In this host HSE06 traps a hole with no defect, about 0.24 eV from its band's edge. So a defect binds one only by as much as its level is deeper than that.", "Some of these results are doubtful; see the notes after them."], "band_gap_eV": {"HSE06": 4.21, "DD-r²SCAN": 5.54, "HISS": 5.39, "r²SCAN": 3.02}, "level_above_valence_band_eV": {"HSE06": 1.27, "DD-r²SCAN": 2.07, "HISS": 1.9, "r²SCAN": 0.74}, "distance_between_the_minima_u½Å": {"HSE06": 2.65, "DD-r²SCAN": 2.9, "HISS": 2.99, "r²SCAN": 1.25}, "longest_move_of_an_atom_Å": {"HSE06": 0.18, "DD-r²SCAN": 0.21, "HISS": 0.21, "r²SCAN": 0.07}, "part_of_each_relaxation_energy_from_ions_beyond_the_cell_eV": 0.3, "states": [{"charge": -1, "net_spin_μB": 1, "structure_in_HSE06": "One Ca lies on a 6-fold site of Ga, with 6 O at 2.16 to 2.32 Å. One Zn lies on a 4-fold site of Ga, with 4 O at 1.88 to 2.02 Å. Those two atoms are 3.32 Å apart.", "relaxation_energy_eV": {"HSE06": 0.81, "DD-r²SCAN": 1.16, "HISS": 1.29, "r²SCAN": 0.46}, "phonon_energy_meV": {"HSE06": 29, "DD-r²SCAN": 31, "HISS": 31, "r²SCAN": 32}, "Huang_Rhys_factor": {"HSE06": 22.0, "DD-r²SCAN": 32.0, "HISS": 36.0, "r²SCAN": 8.7}}, {"charge": -2, "net_spin_μB": 0, "structure_in_HSE06": "One Ca lies on a 6-fold site of Ga, with 6 O at 2.18 to 2.33 Å. One Zn lies on a 4-fold site of Ga, with 4 O at 1.92 to 1.93 Å. Those two atoms are 3.25 Å apart.", "relaxation_energy_eV": {"HSE06": 1.26, "DD-r²SCAN": 1.44, "HISS": 1.51, "r²SCAN": 0.59}, "phonon_energy_meV": {"HSE06": 36, "DD-r²SCAN": 36, "HISS": 36, "r²SCAN": 40}, "Huang_Rhys_factor": {"HSE06": 31.0, "DD-r²SCAN": 35.0, "HISS": 37.0, "r²SCAN": 11.0}}], "electron_capture": {"reaction": "Ca_Ga–Zn_Ga(-1) + e⁻ → Ca_Ga–Zn_Ga(-2)", "centre": "repulsive", "energy_released_eV": {"HSE06": 2.94, "DD-r²SCAN": 3.48, "HISS": 3.49, "r²SCAN": 2.29}, "Marcus's_barrier_eV": {"HSE06": 0.88, "DD-r²SCAN": 0.91, "HISS": 0.78, "r²SCAN": 1.49}, "emitted_light_eV": {"HSE06": 1.68, "DD-r²SCAN": 2.04, "HISS": 1.98, "r²SCAN": 1.7}, "its_width_at_0_K_eV": {"HSE06": 0.57, "DD-r²SCAN": 0.58, "HISS": 0.59, "r²SCAN": 0.46}, "absorbed_light_that_frees_the_carrier_eV": {"HSE06": 3.76, "DD-r²SCAN": 4.64, "HISS": 4.79, "r²SCAN": 2.74}, "doubts_on_the_cross_section": "The coupling along the line is very weak, as it is where symmetry forbids it, so other vibrations, or a band just past the edge, may carry the capture.", "direct_multiphonon_cross_section_at_300_K_cm²": {"HSE06": "under 1e-24", "DD-r²SCAN": "under 1e-24", "HISS": "under 1e-24", "r²SCAN": "under 1e-24"}, "in_HSE06": {"coupling_eV_per_u½Å": 0.0015, "coupling_taken_at": "Ca_Ga–Zn_Ga(-1)", "Sommerfeld_factor_at_300_K": 0.029}}, "hole_capture": {"reaction": "Ca_Ga–Zn_Ga(-2) + h⁺ → Ca_Ga–Zn_Ga(-1)", "centre": "attractive", "energy_released_eV": {"HSE06": 1.27, "DD-r²SCAN": 2.07, "HISS": 1.9, "r²SCAN": 0.74}, "barrier_rests_on_an_extended_curve_in": "HSE06, DD-r²SCAN, HISS and r²SCAN", "barrier_on_the_curves_eV": {"HSE06": 0.06, "DD-r²SCAN": "0.1 to 0.4, by where the extension begins", "r²SCAN": 0.05}, "Marcus's_barrier_eV": {"HSE06": 0.01, "DD-r²SCAN": 0.11, "HISS": 0.04, "r²SCAN": 0.02}, "emitted_light_eV": {"HSE06": 0.45, "DD-r²SCAN": 0.9, "HISS": 0.6, "r²SCAN": 0.28}, "absorbed_light_that_frees_the_carrier_eV": {"HSE06": 2.53, "DD-r²SCAN": 3.5, "HISS": 3.41, "r²SCAN": 1.32}, "doubts_on_the_cross_section": "With the coupling at Ca_Ga–Zn_Ga(-2) instead, HSE06 gives 4.1e-15 cm², though that coupling may be another orbital's. A value over 1.1e-14 cm² passes what s-wave scattering allows at 300 K, so it only shows that the capture is very fast.", "direct_multiphonon_cross_section_at_300_K_cm²": {"HSE06": 4.3e-13, "HISS": 1.2e-13, "r²SCAN": 1.5e-13}, "its_range_among_the_hybrids_in_decades": 0.6, "in_HSE06": {"coupling_eV_per_u½Å": 0.027, "coupling_taken_at": "Ca_Ga–Zn_Ga(-1)", "Sommerfeld_factor_at_300_K": 56.0, "coefficient_at_300_K_cm³_per_s": 2.6e-06, "cross_section_cm²": {"150 K": 6.8e-13, "450 K": 3.5e-13}, "its_activation_energy_near_300_K_eV": -0.01}}, "agreement_between_methods": {"the_level_lies": {"in the gap's lower half": "HSE06, DD-r²SCAN, HISS and r²SCAN"}, "the_lower_barrier_on_the_curves_is": {"the hole's": "HSE06, HISS and r²SCAN"}, "the_electron's_capture_is": {"inverted": "HSE06, DD-r²SCAN, HISS and r²SCAN"}, "the_hole's_capture_is": {"inverted": "HSE06, DD-r²SCAN, HISS and r²SCAN"}, "range_of_λ_among_the_hybrids_as_percent_of_its_mean": 29}, "atoms_in_HSE06": {"orbital_that_takes_the_carrier": "By Löwdin's projections at x = 0.5 and one k-point, which can make like atoms differ, it has 65% on O4 (mostly p), and 3% on the half of the atoms that is furthest from the defect.", "bonds_and_near_distances_that_change_most_Å_from_-1_to_-2": ["Ga1–O4 2.049 → 1.884", "O4–Ga2 2.049 → 1.885", "O12–Ga2 1.993 → 2.116", "Ga1–O11 1.995 → 2.116", "O4–Zn1 2.024 → 1.933", "O10–Ga3 2.120 → 2.046"], "columns": "atom | place at x = 0, in Å from the defect's middle | move to x = 1, in Å | moments at x = 0 and 1, in μB | Bader charges likewise", "nearest_atoms": ["Ca1 | -1.65 0.00 0.18 | 0.04 0.00 -0.04 | 0.00 0.00 | 1.58 1.58", "Zn1 | 1.65 0.00 -0.18 | -0.04 0.00 -0.17 | 0.03 0.00 | 1.35 1.33", "O1 | 0.34 0.00 1.17 | 0.03 -0.01 -0.03 | 0.01 0.00 | -1.35 -1.36", "O2 | 2.63 -1.60 -0.11 | 0.00 0.00 0.04 | 0.02 0.00 | -1.32 -1.34", "O3 | 2.64 1.60 -0.11 | 0.00 -0.01 0.03 | 0.02 0.00 | -1.32 -1.34", "O4 | 1.19 0.00 -2.15 | -0.09 0.00 -0.07 | 0.80 0.00 | -0.80 -1.33", "O5 | -3.79 -0.01 -0.16 | 0.02 0.00 0.01 | 0.00 0.00 | -1.37 -1.37", "O6 | -1.16 -1.76 -1.05 | -0.03 -0.04 0.00 | 0.01 0.00 | -1.36 -1.37", "O7 | -1.16 1.76 -1.06 | -0.03 0.03 0.00 | 0.01 0.00 | -1.36 -1.37", "O8 | -1.79 1.72 1.72 | 0.00 -0.01 -0.01 | 0.00 0.00 | -1.36 -1.36", "O9 | -1.80 -1.72 1.73 | 0.00 0.00 -0.01 | 0.00 0.00 | -1.36 -1.36", "Ga1 | 1.49 -1.60 -3.39 | -0.04 0.09 0.11 | 0.01 0.00 | 2.05 2.04", "Ga2 | 1.50 1.60 -3.39 | -0.04 -0.09 0.11 | 0.01 0.00 | 2.05 2.04", "O10 | -0.40 -1.50 -4.00 | -0.03 -0.04 -0.04 | 0.01 0.00 | -1.35 -1.35", "O11 | 1.63 -3.05 -4.75 | -0.01 0.00 0.03 | 0.00 0.00 | -1.35 -1.35", "O12 | 1.64 3.05 -4.75 | 0.00 0.00 0.03 | 0.00 0.00 | -1.35 -1.35", "Ga3 | -0.25 -3.05 -5.43 | 0.01 0.02 0.01 | 0.00 0.00 | 2.04 2.04"]}, "curves_in_HSE06": {"columns": "x | Q in u½Å | the cell's energy in eV above its own minimum, of Ca_Ga–Zn_Ga(-1) | of Ca_Ga–Zn_Ga(-2). Brackets mark a point that the curve leaves out, as one charge's electrons are changing their state there or before it, and a dash one that wasn't obtained.", "points": ["-1.87 | -4.96 | 2.607 | 6.734", "-1.38 | -3.65 | 1.402 | 4.805", "-0.91 | -2.40 | 0.603 | 3.215", "-0.46 | -1.21 | 0.150 | 1.952", "0.00 | 0.00 | 0.000 | 0.965", "0.25 | 0.66 | 0.043 | 0.557", "0.50 | 1.32 | 0.164 | 0.255", "0.75 | 1.98 | 0.337 | 0.066", "1.00 | 2.65 | (0.516) | 0.000", "1.37 | 3.62 | (0.777) | 0.153", "1.72 | 4.56 | – | 0.616", "2.08 | 5.49 | – | 1.417", "2.43 | 6.43 | – | 2.619"]}, "host_crystal": {"primitive_cell_Å": ["0.0000 3.0398 0.0000", "-1.3888 0.0000 5.6410", "6.1283 -1.5199 0.0022"], "supercell_matrix": [[-2, -2, -1], [-4, 1, 0], [1, -1, -2]], "nearest_image_Å": 12.6, "means_over_directions_in_r²SCAN": {"optical_permittivity": 3.78, "static_permittivity": 11.0, "mean_longitudinal_optical_phonon_meV": 80}, "masses_of_one_band_and_valley_in_HSE06": {"electron": {"density_of_states": 0.27, "harmonic_mean": 0.27}, "hole": {"density_of_states": 3.7, "harmonic_mean": 3.6}}}, "notes_on_the_results": {"notes_with_values_in_HSE06_unless_they_name_another_method": ["This Ca_Ga–Zn_Ga(-1) lies 0.28 eV above the lowest that was found at that charge, and so is metastable. The level between the two charges' lowest states is at 1.54 eV from the valence band's edge.", "In the search for starts this pair at -2 lay above its separated parts at every Fermi level, so there it isn't bound, and would last only while they can't move.", "In HSE06 and DD-r²SCAN the carrier changes its orbital on the defect between the minima. The curves keep to one orbital, so barriers beyond that change are less sure.", "In DD-r²SCAN the range of the hole's barrier includes an extension from a point at which two orbitals seem to mix, which tends to be too high."]}, "run_times": ["HSE06 relaxation and search for lower electronic states in our DFT code, 4 runs (170 atoms): 20 to 49 s each on one H100.", "HSE06 in our DFT code: both charges' relaxations, the points of both curves, and the searches for lower electronic states (170 atoms): 218 s on one H100.", "HSE06 relaxation of the perfect supercell, and band edges in the primitive cell, in our DFT code (170 atoms): 19 s on one H200.", "HSE06 electron–phonon couplings with the band edges in our DFT code (170 atoms): 163 s on one H100.", "DD-r²SCAN in our DFT code: both charges' relaxations, the points of both curves, and the searches for lower electronic states (170 atoms): 310 s on one H100.", "DD-r²SCAN relaxation of the perfect supercell, and band edges in the primitive cell, in our DFT code (170 atoms): 17 s on one H200.", "HISS in our DFT code: both charges' relaxations, the points of both curves, and the searches for lower electronic states (170 atoms): 292 s on one H100.", "HISS relaxation of the perfect supercell, and band edges in the primitive cell, in our DFT code (170 atoms): 51 s on one H200.", "r²SCAN in our DFT code: both charges' relaxations, the points of both curves, and the searches for lower electronic states (170 atoms): 1,294 s on 32 vCPUs (AMD EPYC 9755).", "r²SCAN relaxation of the perfect supercell, and band edges in the primitive cell, in our DFT code (170 atoms): 20 s on 32 vCPUs (AMD EPYC)."]}